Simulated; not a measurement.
{"formula": "Sr2VWO6", "space_group": "C2/m", "property": "band gap", "method": {"name": "HSE06, without phonons or spin–orbit coupling", "program": "dft", "known_error": "In our tests on 44 magnetic insulators of 3d metals, HSE06 missed the measured gap, mostly an edge of absorption, by 0.7 eV on average, and was usually too wide."}, "notes": ["Whether the gap is direct is judged in the zone of the magnetic cell, which is twice as large as the crystal's primitive cell and folds its bands.", "Spin–orbit coupling, which is left out, may change this gap.", "An atomic sphere holds only a third to three quarters of a 4d or 5d ion's spin.", "The remaining notes are on the crystal's structure and ground state.", "The crystal's structure is within 0.1 Å of space group I4/m.", "The gap in r²SCAN+U may be too narrow, but a U on Mo or W can also open a gap in a crystal that is really a metal.", "The magnetic orders were compared without spin–orbit coupling, which is strong on W, and can change which is lowest.", "r²SCAN+U can choose the wrong magnetic order, or give one to a crystal that really has none."], "caution": "Some of these results are doubtful; see the notes after them.", "values": {"band_gap_eV": 0.96, "gap_type": "indirect", "least_direct_gap_eV": 1.12, "band_gap_with_spin_orbit_eV": null, "sizes_of_the_largest_moments_within_atomic_spheres_μB": {"V": 1.51, "W": 0.35}}, "structure": {"cell": {"a": 7.858, "b": 7.977, "c": 5.561, "beta": 135.04}, "sites": [["Sr", "4g", 0, 0.2512, 0], ["V", "2c", 0, 0, 0.5], ["W", "2d", 0, 0.5, 0.5], ["O", "4h", 0, 0.2497, 0.5], ["O", "4i", 0.2294, 0, 0.4409], ["O", "4i", 0.2794, 0, 0.998]], "relaxed_in": "r²SCAN+U (U = 1 eV on V and 3 eV on W)", "starting_structure": "a calculated one from the Alexandria database"}, "ground_state": {"method": "r²SCAN+U", "program": "dft", "energy_above_hull_meV_per_atom": 0, "band_gap_eV": 0.9, "band_gap_with_spin_orbit_eV": 0.91, "magnetic_order": "antiferromagnetic"}, "notes_on_the_results": {"notes": ["Those differ slightly, which adds to the error of any difference between the runs, and can by itself fail a check.", "HSE06 was started in more than one way, since it can stay in whichever state of an open shell it begins with.", "The run that is given began from the ground state's own filling of the orbitals, with a U on the d or f orbitals in its semilocal first stage alone.", "It ends 9.9 meV per atom below the state that HSE06 reaches from r²SCAN+U's moments alone, on the same structure.", "HSE06 can hold up moments and open a false gap in a compound of a 4d or 5d metal that is really a metal, as many ruthenates and molybdates are.", "HSE06 with spin–orbit coupling isn't set up here for magnets. The change that the coupling makes in r²SCAN+U would leave a gap of 0.97 eV, but what it does to this partly filled shell there needn't hold in HSE06.", "The remaining notes are on the crystal's structure and ground state.", "The lowest calculated mixture of competing phases rests on the fitted energy of W, with which that metal's compounds are usually off by 0.1 eV for each of its atoms, and seldom by over 0.3. Alloys and other metal-rich compounds of W are left out in r²SCAN+U, and one of them might lower the mixture."]}, "run_times": {"this_property": ["HSE06 single point with band energies, 2 runs (20 atoms, 36 k-points, bands at 11 k-points, spin-polarised): 75 to 78 s each on 16 vCPUs (AMD EPYC).", "PBEsol+U single point, 2 runs (20 atoms, 12 k-points, spin-polarised): 8 to 9 s each on 4 vCPUs (AMD EPYC).", "PBEsol+U search for the lowest filling of the orbitals (20 atoms, 12 k-points, spin-polarised, light settings): 51 s on 4 vCPUs (AMD EPYC).", "HSE06 single point with band energies (20 atoms, 36 k-points, bands at 11 k-points, spin-polarised): 14 min on 16 vCPUs (Intel Xeon).", "Together these used 4.5 vCPU-hours."]}}